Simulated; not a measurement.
{"formula": "Ba2PtSb2", "space_group": "C2/m", "property": "electric field gradients and quadrupole couplings", "method": {"name": "r²SCAN+rVV10", "program": "dft", "known_error": "These runs use's own PAW data, which differ from the ground state's."}, "notes": ["The gradients are for atoms at rest. Vzz is the tensor's principal value of largest size. A coupling is the size of eQVzz/h, for the isotope's tabulated quadrupole moment Q (Stone, IAEA, INDC(NDS)-0833, 2021). A site's number counts its element's sites in the structure's order.", "Spin–orbit coupling is left out, which can move the gradients at and beside Pt and Sb. In our tests it moved some heavy elements' by next to nothing, and Bi's in Bi₂Se₃ by over half.", "We haven't compared a gradient at Pt with measurement, so the known error doesn't cover it."], "values": {"sites": {"Ba1": {"Vzz_1e21_V_per_m2": -8.44, "asymmetry": 0.41, "isotope": "137Ba", "quadrupole_coupling_size_MHz": 48.2, "highest_NQR_line_MHz": 24.7}, "Ba2": {"Vzz_1e21_V_per_m2": -4.31, "asymmetry": 0.67, "isotope": "137Ba", "quadrupole_coupling_size_MHz": 24.6, "highest_NQR_line_MHz": 13.2}, "Pt": {"Vzz_1e21_V_per_m2": 24.8, "asymmetry": 0.67, "Vzz_axis": "at 85° to its shortest bond (to Sb)"}, "Sb1": {"Vzz_1e21_V_per_m2": 27.9, "asymmetry": 0.72, "isotope": "121Sb", "quadrupole_coupling_size_MHz": 366, "highest_NQR_line_MHz": 102}, "Sb2": {"Vzz_1e21_V_per_m2": -13.7, "asymmetry": 0.54, "isotope": "121Sb", "quadrupole_coupling_size_MHz": 180, "highest_NQR_line_MHz": 51.5}}}, "structure": {"cell": {"a": 12.683, "b": 4.495, "c": 12.39, "beta": 109.53}, "sites": [["Ba", "4i", 0.0775, 0, 0.3946], ["Ba", "4i", 0.3086, 0, 0.8622], ["Pt", "4i", 0.4267, 0, 0.1897], ["Sb", "4i", 0.0504, 0, 0.9094], ["Sb", "4i", 0.3414, 0, 0.3556]], "relaxed_in": "r²SCAN+rVV10", "starting_structure": "a calculated one from the Alexandria database"}, "ground_state": {"method": "r²SCAN+rVV10", "program": "dft", "energy_above_hull_meV_per_atom": 30, "magnetic_order": "none"}, "notes_on_the_results": {"notes": ["By Löwdin's projections in the DFT code, Pt's d orbitals hold 9.14 electrons, and dxy + dx²−y² − (dxz + dyz)/2 − dz² is −0.20, with z along the axis of Vzz. These counts move charge from anions to cations, so they compare only between sites with like neighbours, and to about 0.03 electron. A positive imbalance makes Vzz more positive, but uneven p orbitals, which aren't counted, often outweigh it.", "The gradient at Pt is what is left of large parts that cancel.", "At Ba1, Ba2, Sb1 and Sb2, a coarser mesh of k-points may change the gradient by up to a quarter, or by 0.04 × 10²¹ V/m² where it is small."]}, "run_times": {"this_property": ["r²SCAN+rVV10 single point with electric field gradients (10 atoms, 1,296 k-points): 85 s on 16 vCPUs (Intel Xeon).", "r²SCAN+rVV10 single point with electric field gradients on a coarser k-mesh as a check (10 atoms, 675 k-points): 3.2 min on 4 vCPUs (Intel Xeon).", "r²SCAN+rVV10 single point (10 atoms, 288 k-points): 23 s on 16 vCPUs (AMD EPYC).", "Together these used 42 vCPU-minutes."]}}